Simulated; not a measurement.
{"formula": "WMoS4", "space_group": "Cmm2", "property": "doping limits", "method": {"name": "r²SCAN+rVV10 supercells of the charged native defects, at one k-point, corrected for their size, and set against HSE06's band edges", "program": "VASP 6.6.1, with our DFT code for the band edges and the permittivity, and pydefect 0.10.1 for the correction", "known_error": "Where two crystals' limits differed by 0.75 eV or more, the one with the lower value had reached the higher measured carrier density in 26 of 26 p-type pairs, mostly against three oxides, and 36 of 47 n-type ones, and in wide gaps the limits can be too hopeful by 0.7 eV or more."}, "notes": ["The limits are from vacancies of W, Mo and S; interstitial W, Mo and S; the antisites S on W, S on Mo, W on S and Mo on S. Net charges are in brackets, with any spin. With its electrons paired, each is taken at its usual charges, or, if it has none, at growing charges of both signs, up to one that is too great for it, and beyond 4 only as far as its ions' full charges lead. Unpaired electrons are tried where one of those states has a level for them. A listed state needn't be the defect's stable one anywhere in the gap, and at a high charge may include carriers that the host traps beside it. The supercell has 48 atoms, and its images lie 9.6 Å apart. There, at one mean-value k-point, away from Γ, VASP relaxed 114 defect structures with PBEsol, and then, with r²SCAN+rVV10, each defect's best at each charge that it held. A relaxation stops, often at its first step in the second functional, once it is predicted to gain under 4 meV more in the first or 8 meV in the second, and that gain is counted. One that runs out of steps may have up to 50 meV left. The size correction (after Kumagai and Oba) uses a static permittivity of 5.3 to 14.0 by axis.", "A limit is the Fermi level at which the first of these native defects costs nothing, and says nothing of whether a dopant dissolves or is shallow."], "caution": "Some of these results are doubtful; see the notes after them.", "structure": {"cell": {"a": 3.179, "b": 12.644, "c": 5.488}, "sites": [["W", "2a", 0, 0, 0], ["Mo", "2b", 0, 0.5, 0.4978], ["S", "4e", 0, 0.1233, 0.3318], ["S", "4e", 0, 0.3769, 0.833]], "relaxed_in": "r²SCAN+rVV10", "starting_structure": "a calculated one from the Open Quantum Materials Database"}, "values": {"host_band_gap_eV": 1.53, "p_type_limit_above_valence_band_eV": -1.87, "n_type_limit_below_conduction_band_eV": -0.83, "growth_for_these_limits": "the best for each doping", "are_only_lower_bounds": true}, "ground_state": {"method": "r²SCAN+rVV10", "program": "our DFT code", "energy_above_hull_meV_per_atom": 3, "magnetic_order": "none"}, "notes_on_the_results": {"notes": ["Aligned by the mean electrostatic potential, HSE06's valence-band top lies 0.26 eV below r²SCAN+rVV10's, and its conduction-band bottom 0.19 eV above r²SCAN+rVV10's, whose gap is 1.08 eV with the supercell's settings. These values leave out spin–orbit coupling, which narrows the ground state's gap by 0.05 eV. The chemical potentials are bounded by the crystal's competing phases, calculated in our DFT code with r²SCAN+rVV10 at 0 K. Any lower form of its own formula is ignored. These energies put the crystal 3 meV per atom above its competing phases of other formulas, which is within the functional's error, so it is taken as level with them, which narrows the chemical potentials' range or fixes them.", "p-type limit: −1.87 eV, counted from the valence-band top into the gap, and so inside the band. Only with the Fermi level there would interstitial W (4+, spin 1) cost nothing. This is with chemical potentials, counted from the elements at 0 K, of −2.75 eV for W, −2.97 eV for Mo and 0.00 eV for S, in equilibrium with elemental S, solid MoS₂ from the Materials Project and solid WS₂ from the Materials Project.", "In that growth, with the Fermi level at the valence-band top, the formation energies, in the order in which the donors would pin it, are 7.48 eV for interstitial W (4+, spin 1), 5.71 eV for interstitial Mo (3+, spin 3/2), 6.69 eV for interstitial W (3+, spin 3/2), 5.47 eV for interstitial Mo (2+, spin 1), 6.37 eV for interstitial W (2+), 3.39 eV for S on Mo (+, spin 1/2), 7.71 eV for Mo on S (2+), 8.68 eV for W on S (2+), 5.71 eV for interstitial Mo (+, spin 1/2), 6.72 eV for interstitial W (+, spin 1/2), 7.24 eV for Mo on S (+, spin 1/2) and 8.32 eV for W on S (+, spin 1/2). Where a defect costs more at a greater charge, by these energies it never takes that charge with the Fermi level in the gap. Interstitial W (4+, spin 1) has 6 S at 2.29 to 2.73 Å.", "n-type limit: −0.83 eV, counted from the conduction-band bottom into the gap, and so inside the band. Only with the Fermi level there would the S vacancy (3−, spin 1/2), the Mo vacancy (4−) and the W vacancy (4−) cost nothing. This is with chemical potentials, counted from the elements at 0 K, of −1.68 eV for W, −1.91 eV for Mo and −0.53 eV for S, in equilibrium with solid MoS₂ from the Materials Project and solid WS₂ from the Materials Project.", "In that growth, with the Fermi level at the conduction-band bottom, the formation energies, in the order in which the acceptors would pin it, are 2.48 eV for the S vacancy (3−, spin 1/2), 3.30 eV for the Mo vacancy (4−), 3.30 eV for the W vacancy (4−), 4.17 eV for the W vacancy (5−, spin 1/2), 4.19 eV for the Mo vacancy (5−, spin 1/2), 1.90 eV for the S vacancy (2−, spin 1), 3.02 eV for the Mo vacancy (3−, spin 1/2), 3.04 eV for the W vacancy (3−, spin 1/2), 5.50 eV for S on W (4−), 5.53 eV for S on Mo (4−), 4.19 eV for S on W (3−, spin 1/2), 4.36 eV for S on Mo (3−, spin 1/2), 1.85 eV for the S vacancy (−, spin 1/2), 3.70 eV for S on W (2−), 3.71 eV for S on Mo (2−), 4.26 eV for interstitial S (2−), 9.03 eV for W on S (4−), 9.23 eV for Mo on S (4−), 8.22 eV for W on S (3−, spin 1/2), 7.09 eV for Mo on S (2−), 7.09 eV for W on S (2−, spin 1), 3.90 eV for interstitial S (−, spin 1/2), 3.91 eV for S on W (−, spin 1/2), 3.94 eV for S on Mo (−, spin 1/2), 5.28 eV for Mo on S (−, spin 3/2) and 6.73 eV for W on S (−, spin 3/2). Where a defect costs more at a greater charge, by these energies it never takes that charge with the Fermi level in the gap. Around the S vacancy (3−, spin 1/2), its nearest W (at first 2.40 Å away) moves by under 0.05 Å on average, and its 2 nearest Mo (at first 2.41 Å away) move about 0.1 Å outwards.", "The S vacancy (2+), the S vacancy (+), interstitial Mo (4+), S on W (2+), S on W (+), S on Mo (2+), W on S (4+), W on S (3+), Mo on S (4+) and Mo on S (3+) are left out, since each doesn't hold that charge here, and takes electrons from the valence band or from distant atoms. S on W (6−), S on W (5−), S on Mo (6−), S on Mo (5−) and Mo on S (3−) are left out, since each doesn't hold that charge here, and gives electrons to the conduction band or to distant atoms. Whether a defect holds a charge was tested only in PBEsol or r²SCAN, so a state that is left out might be held with the Fermi level between r²SCAN's band edge and HSE06's. Both limits lie beyond r²SCAN's own band edges, so such a state could pin the Fermi level sooner. W on Mo and Mo on W weren't calculated, being neutral at the ions' usual charges. But such an added ion may take another charge, so a limit may be too hopeful. A hole or an electron in a wide orbital that is made of a band's own states is taken to move with that band's edge from r²SCAN to HSE06. The formation energies above include that change, which is 0.26 eV for S on Mo (+, spin 1/2), 0.37 eV for interstitial S (2−), 0.19 eV for interstitial S (−, spin 1/2), 0.37 eV for S on W (4−), 0.37 eV for S on Mo (4−), 0.75 eV for W on S (4−), 0.56 eV for W on S (3−, spin 1/2), 0.75 eV for Mo on S (2−) and 1.12 eV for Mo on S (4−). Far inside a band, a charge state that wasn't calculated can form first. So may one that the defect doesn't hold at the band's edge. Such a limit can therefore be too hopeful, by up to about 1 eV.", "The remaining notes are on the crystal's structure and ground state.", "At its size, the gap in r²SCAN+rVV10 is typically 20 to 40% too narrow, by our tests, and can be under half the real one."]}, "run_times": {"this_property": ["Our DFT code, r²SCAN single point, 2 runs (6 atoms): 5 s (120 k-points) and 9 s (360 k-points) on 4 vCPUs (AMD EPYC).", "Our DFT code, r²SCAN single point with band energies, 4 runs (6 atoms): from 6 s (120 k-points, bands at 35 k-points) to 8 s (162 k-points, bands at 4 k-points) on 4 vCPUs (AMD EPYC), summing to 30 s.", "Our DFT code, HSE06 single point with band energies (6 atoms, 162 k-points, bands at 3 k-points): 60 s on 16 vCPUs (AMD EPYC).", "Our DFT code, r²SCAN DFPT Γ-point phonons, permittivity and Born charges with their ground state (6 atoms, 160 k-points, further k-points of its own for the field's response): 25 s on 16 vCPUs (AMD EPYC).", "pydefect, finite-size charge corrections, 168 runs: 2 to 4 s each on 4 vCPUs, summing to 7.5 min.", "Its runs, timed or not, include those on the perfect crystal, and any on an element, but not those behind its hull of competing phases."]}}